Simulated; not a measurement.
{"formula": "K3Al4(PO4)2F9", "space_group": "P2_1/m", "property": "spin–orbit splittings at the band edges", "method": {"name": "r²SCAN with spin–orbit coupling", "program": "dft", "known_error": "In our tests on 11 semiconductors with no atom heavier than tellurium, r²SCAN's split-off energies were typically 5% under the measured ones (in Carrier and Wei, arXiv:cond-mat/0403409), while its gaps are usually too narrow, and its spin splittings have had only one test against measurement (Sakano et al., arXiv:1205.3005)."}, "notes": ["The bands, and so the gap, were made self-consistent with spin–orbit coupling, with no atom moved.", "The crystal has an inversion, which with time reversal keeps every level twofold, so no band's spins are split.", "Coordinates of k are in the reciprocal axes of the conventional cell.", "The remaining notes are on the crystal's structure and ground state.", "The gap in r²SCAN is typically 20 to 30% too narrow, by our tests."], "values": {"r²SCAN_gap_without_the_coupling_eV": 6.42, "r²SCAN_gap_with_the_coupling_eV": 6.42, "valence_top_at": "near k = (0.42, 0, −0.08)", "conduction_bottom_at": "Γ", "valence_spin_splitting_meV": 0, "valence_spin_splitting_coefficient_α_eV_Å": 0, "conduction_spin_splitting_meV": 0, "conduction_spin_splitting_coefficient_α_eV_Å": 0}, "structure": {"cell": {"a": 6.725, "b": 13.881, "c": 7.274, "beta": 105.89}, "sites": [["K", "2e", 0.0786, 0.25, 0.0429], ["K", "4f", 0.1866, 0.5102, 0.2912], ["Al", "2e", 0.0265, 0.25, 0.5523], ["Al", "2e", 0.5167, 0.25, 0.5395], ["Al", "4f", 0.3276, 0.6224, 0.8182], ["P", "4f", 0.3463, 0.1017, 0.7858], ["O", "4f", 0.1362, 0.154, 0.7245], ["O", "4f", 0.3146, 0.5018, 0.7095], ["O", "4f", 0.4215, 0.1038, 0.0043], ["O", "4f", 0.4978, 0.6505, 0.3024], ["F", "2e", 0.2355, 0.25, 0.4367], ["F", "2e", 0.6764, 0.25, 0.1088], ["F", "2e", 0.7956, 0.25, 0.6327], ["F", "4f", 0.0908, 0.6567, 0.6222], ["F", "4f", 0.1553, 0.592, 0.9551], ["F", "4f", 0.4722, 0.6614, 0.6461]], "relaxed_in": "r²SCAN", "starting_structure": "a measured one from the Crystallography Open Database"}, "ground_state": {"method": "r²SCAN", "program": "dft", "energy_above_hull_meV_per_atom": 0, "magnetic_order": "none"}, "notes_on_the_results": {"notes": ["Without the coupling, neither edge is a threefold level that lies clear of the other bands, so no split-off energy is given."]}, "run_times": {"this_property": ["r²SCAN+SOC single point with band energies (52 atoms, 20 k-points, with a search for the band edges over many further k-points): 41 s on 16 vCPUs (AMD EPYC)."]}}